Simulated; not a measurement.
{"formula": "Co7Ir3", "space_group": "C2/m", "property": "magnetocrystalline anisotropy and orbital moments", "method": {"name": "r²SCAN with spin–orbit coupling, in the projected form, by second variation, summed by tetrahedra, without the spins' canting", "program": "dft", "known_error": "On 20 ferromagnetic metals in our tests, given their measured structures and orders, it had the measured easy direction for 16 and the anisotropy constant within a factor of two for 10, but another order can reverse its sign. r²SCAN has no unique form for spins that can tilt. On 60 random magnets with small cells, in the DFT code but with smearing, older PAW data and coarser k-meshes, the spin–orbit part in its multicollinear form, which we trust less, differed from the projected form's by a median of 21%, and had the other sign for 6."}, "notes": ["The anisotropy field is 2K/M, the magnetic hardness is √(K/μ₀M²), and the bound on the energy product is for a coercivity as large as that field.", "With so heavy an element, second variation can be a third off a self-consistent result.", "The anisotropy is for 0 K, and includes the dipolar energy. We haven't tested the orbital moments against measurements.", "An element's sites are numbered as they come in the structure.", "The remaining notes are on the crystal's structure and ground state.", "r²SCAN puts the magnetic metals Cr, Fe and Co too low in energy beside many of their compounds, so one that has been made can seem unstable, most of all where that element is among its competing phases.", "The magnetic orders were compared without spin–orbit coupling, which is strong on Ir, and can change which is lowest.", "r²SCAN can give a metal moments that are too large, or that the real one lacks, and can choose the wrong order."], "values": {"anisotropy_constant_MJ_per_m3": 12.0, "anisotropy_energy_meV_per_magnetic_atom": 1.3, "easy_axis": "[103]", "hard_axis": "[1 0 −2]", "direction_is_clear_of_the_k_point_error": true, "anisotropy_field_T": 19, "magnetic_hardness_parameter": 2.47, "bound_on_the_energy_product_kJ_per_m3": 490, "spin_magnetisation_T": 1.57, "orbital_moments_μB": {"spins along [103]": {"Co1": 0.083, "Co2": 0.085, "Co3": 0.097, "Co4": 0.087, "Ir1": 0.137, "Ir2": 0.101}, "spins along b": {"Co1": 0.096, "Co2": 0.093, "Co3": 0.082, "Co4": 0.087, "Ir1": 0.138, "Ir2": 0.118}}}, "structure": {"cell": {"a": 13.174, "b": 3.662, "c": 5.169, "beta": 101.87}, "sites": [["Co", "2a", 0, 0, 0], ["Co", "4i", 0.2002, 0, 0.597], ["Co", "4i", 0.4014, 0, 0.6988], ["Co", "4i", 0.4018, 0, 0.1978], ["Ir", "2c", 0, 0, 0.5], ["Ir", "4i", 0.1974, 0, 0.1063]], "relaxed_in": "r²SCAN", "starting_structure": "a calculated one from the Alexandria database"}, "ground_state": {"method": "r²SCAN", "program": "dft", "energy_above_hull_meV_per_atom": 37, "magnetic_order": "ferromagnetic"}, "notes_on_the_results": {"notes": ["Spin–orbit coupling is added to the collinear state by second variation. In r²SCAN the spin moments within atomic spheres are Co1 2.12, Co2 2.12, Co3 2.08, Co4 2.12, Ir1 0.83, Ir2 0.75 μB. The magnetic atoms are taken to be those of Co1, Co2, Co3 and Co4.", "The easiest direction is [103]. Spins along b cost 1.30 meV per magnetic atom more, and along [1 0 −2], the hardest, 1.50. The barrier between the first two is K = 11.96 MJ/m³, to within about 0.31 from the k-points and how they are summed.", "In meV per magnetic atom, the energy along b less that along [103] is made of +1.28 from spin–orbit coupling in second variation with smearing, +0.02 from removing the smearing and +0.00 from the dipolar fields between the atoms (without a sample's shape). Half the change in each element's spin–orbit energy is Co −0.27, Ir +1.38. That splits what two elements cause together equally between them, and would add up to the first part if second order were exact.", "Orbital moments are means over a site's atoms, projected on orthogonalised (Löwdin) atomic orbitals, in second variation, and positive where parallel to the atom's spin.", "The dipolar part is summed over the spin density of the run without spin–orbit coupling. It leaves out each atom's field on itself, taking an atom to be all the points that lie nearest to it.", "In its projected form, r²SCAN sees the spin density only along the direction that is being tested, so a tilt of the spins away from that direction has no exchange field. Symmetry lets the spins cant when they lie along some of these directions. The projected form leaves out the energy of that canting, which can exceed the whole anisotropy, and reverse its sign.", "The finest k-mesh has 2,688 points. The directions' energies are summed on it by tetrahedra, which have no smearing but converge more slowly with the k-mesh. The density, the spin and orbital moments and the elements' shares have a Gaussian smearing of 0.1 eV. The PAW data and the cutoff, of 627 eV, are the defaults of the DFT code."]}, "run_times": {"this_property": ["r²SCAN single point (10 atoms, 336 k-points, spin-polarised): 2.2 min on 8 vCPUs (Intel Xeon).", "NumPy and SciPy, dipolar sum over the spin density: 13 s on 8 vCPUs (Intel Xeon).", "r²SCAN single point with force-theorem magnetic anisotropy, continued from the converged state (10 atoms, 336 k-points, 2,688-point k-mesh for the non-self-consistent bands, spin-polarised): 26 min on 8 vCPUs (Intel Xeon).", "Together these used 3.8 vCPU-hours."]}}